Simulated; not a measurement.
{"formula": "Ba2GaGeTe5", "space_group": "Cmc2_1", "property": "Bader charges", "method": {"name": "r²SCAN+rVV10, with Bader's analysis of the density", "program": "our DFT code", "known_error": "In our tests on over 100 crystals, our DFT code's and VASP's mean charges of an element differed by 0.01 e in the median, and by about 0.3 e at most, in perchlorates, where our DFT code's match a calculation with all the electrons."}, "notes": ["Sites are numbered by element in the order of the structure's list, and are given only where an element's atoms differ by 0.05 e or more.", "A Bader charge is not an oxidation state: in a salt it's usually smaller, and in an alloy it also counts how the atoms share the space.", "Our own script averages the atoms' charges, and gives any maximum of the density on a bond between two like atoms of a non-metal or metalloid to those atoms.", "Electrons between the atoms, as in an electride, count as an atom's unless the density has a maximum there.", "The values leave out spin–orbit coupling."], "structure": {"cell": {"a": 4.447, "b": 20.724, "c": 13.288}, "sites": [["Ba", "4a", 0, 0.1119, 0], ["Ba", "4a", 0, 0.1247, 0.3862], ["Ga", "4a", 0, 0.4286, 0.2411], ["Ge", "4a", 0, 0.2265, 0.6619], ["Te", "4a", 0, 0.0487, 0.6332], ["Te", "4a", 0, 0.278, 0.0221], ["Te", "4a", 0, 0.3066, 0.3114], ["Te", "4a", 0, 0.3537, 0.691], ["Te", "4a", 0, 0.498, 0.4043]], "relaxed_in": "r²SCAN+rVV10", "starting_structure": "a calculated one from the Alexandria database"}, "values": {"mean_charges_e": {"Ba": 1.38, "Ga": 0.67, "Ge": 0.48, "Te": -0.78}, "charges_of_unlike_sites_e": {"Te1": -0.67, "Te2": -0.71, "Te3": -0.64, "Te4": -0.92, "Te5": -0.98}, "mean_basin_volumes_Å3": {"Ba": 27.9, "Ga": 18.1, "Ge": 20.7, "Te": 42.3}}, "ground_state": {"method": "r²SCAN+rVV10", "program": "our DFT code", "energy_above_hull_meV_per_atom": 81, "magnetic_order": "none"}, "run_times": {"this_property": ["Our DFT code, r²SCAN+rVV10 single point with Bader charges (18 atoms, 160 k-points): 79 s on 16 vCPUs (Intel Xeon)."]}}